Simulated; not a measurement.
{"material": "amorphous Zr₀.₇Si₀.₃O₂ on SiGe", "family": "amorphous insulators on silicon, germanium and other cubic channels", "design": {"channel": "SiGe", "host": "Zr", "guest": "Si", "share": 0.3, "nitrogen": 0}, "what": "one cell of amorphous Zr₀.₇Si₀.₃O₂", "formula": "Zr24O68Si10", "method": "Quenched from the melt with the learned potential PET-MAD, which also gave the vibrations, and relaxed with its cell in r²SCAN (our DFT code). The gap with vibrations is from one snapshot, so its difference from the gap at rest is noisy. A gap is at Γ. It passes over one filled level for every 20 anions, and up to as many empty ones that are spread over fewer than ten atoms. The optical permittivity is from r²SCAN in VASP.", "check_against_measurements": {"summary": "This method failed its check, against internal photoemission from one group on 12 channels and photoemission from seven groups on silicon. Between channels, a change in the insulator's conduction edge over the channel's valence edge was 0.68 eV off (root mean square), where 0.5 was allowed and predicting no change gives 0.70. A change of insulator was 0.69 eV off for electrons, against 0.64, and 0.87 for holes, against 0.92. Without silica, both were about twice as far off as predicting no change. Against internal photoemission, the conduction edges of insulators other than silica lay 0.5 eV too low on silicon, on average, and 0.5 eV too high on germanium. Barriers for holes were 0.7 eV too high on average, and Al₂O₃'s and HfO₂'s on silicon 0.9 to 2.3 eV too high. Nine of the alloy channels weren't compared, SiGe among them. The channel's gap, which the barrier for electrons subtracts, is unchecked, as are the density, the permittivity and the bonds.", "properties": {}}, "caveats": ["By our own rule, a cell is partly crystallised if its cations' strongest Bragg peak is over half a perfect crystal's. Glassy ones have 0.15 to 0.4 of it, and some lie between.", "The hybrid's gaps of these glasses can miss those of real films by about 2 eV either way. Silica's is 9.9 eV against a measured 8.9 (Afanas'ev and Stesmans, 2000)."], "quench_ps": 14.1, "partly_crystallised": false, "density_g_cm3": 4.641, "optical_permittivity_zz": 3.904, "gap_ev": {"r2scan": 4.407, "hse06": 5.536, "dielectric_dependent_pbe0": 6.369, "dielectric_dependent_pbe0_with_vibrations": 6.123}, "cations": {"Si": {"anions_around": 4.0, "median_bond_angstrom": 1.632}, "Zr": {"anions_around": 6.5, "median_bond_angstrom": 2.149}}, "largest_force_left_ev_angstrom": 0.046, "structure_from_learned_potential": {"lattice_angstrom": [[10.882, 0.0, 0.0], [0.0, 10.882, 0.0], [0.0, 0.0, 10.882]], "sites_fractional": [["O", 0.9004, 0.3315, 0.1343], ["O", 0.7836, 0.4823, 0.3339], ["O", 0.551, 0.1015, 0.6449], ["O", 0.9933, 0.4213, 0.7716], ["Zr", 0.5587, 0.4449, 0.8952], ["Zr", 0.8411, 0.5824, 0.5108], ["O", 0.7361, 0.446, 0.9492], ["Zr", 0.2111, 0.139, 0.9408], ["O", 0.5007, 0.3278, 0.7444], ["O", 0.7242, 0.8285, 0.9231], ["Si", 0.0817, 0.9402, 0.1186], ["O", 0.536, 0.9843, 0.9528], ["Zr", 0.4602, 0.5956, 0.1445], ["O", 0.7737, 0.0422, 0.0152], ["O", 0.5943, 0.6411, 0.2813], ["Si", 0.1882, 0.5884, 0.299], ["Zr", 0.9034, 0.0421, 0.8679], ["Zr", 0.0681, 0.812, 0.6394], ["O", 0.3746, 0.7489, 0.0718], ["Zr", 0.3953, 0.9414, 0.1001], ["O", 0.2709, 0.9405, 0.9533], ["Zr", 0.7805, 0.2718, 0.0175], ["O", 0.0135, 0.871, 0.4686], ["Si", 0.724, 0.1503, 0.3127], ["O", 0.7223, 0.0214, 0.7773], ["O", 0.0377, 0.0345, 0.0118], ["O", 0.0845, 0.8008, 0.0608], ["O", 0.9365, 0.6011, 0.027], ["O", 0.5676, 0.4272, 0.2049], ["O", 0.342, 0.0322, 0.433], ["O", 0.2756, 0.5415, 0.1864], ["O", 0.1812, 0.2288, 0.5998], ["O", 0.3724, 0.8577, 0.2891], ["Si", 0.4818, 0.6945, 0.7154], ["O", 0.111, 0.0754, 0.391], ["O", 0.4166, 0.4363, 0.0274], ["O", 0.2173, 0.7472, 0.5415], ["O", 0.9752, 0.6471, 0.6232], ["O", 0.6194, 0.1975, 0.4065], ["O", 0.1492, 0.2585, 0.0657], ["Zr", 0.9564, 0.3651, 0.3089], ["Zr", 0.2427, 0.7526, 0.9308], ["Si", 0.6978, 0.0709, 0.6374], ["Si", 0.4531, 0.967, 0.3551], ["O", 0.5666, 0.8153, 0.7214], ["O", 0.2122, 0.9799, 0.1822], ["O", 0.5731, 0.4588, 0.4466], ["Zr", 0.896, 0.3261, 0.6492], ["O", 0.1516, 0.733, 0.2929], ["Zr", 0.2594, 0.2162, 0.4072], ["Zr", 0.5063, 0.1293, 0.8298], ["O", 0.5717, 0.9009, 0.4081], ["O", 0.6821, 0.2015, 0.1788], ["O", 0.8283, 0.6598, 0.8134], ["O", 0.7286, 0.7079, 0.5701], ["O", 0.4336, 0.6612, 0.5768], ["O", 0.7676, 0.0042, 0.3097], ["O", 0.395, 0.2937, 0.5269], ["Zr", 0.003, 0.5861, 0.8364], ["Si", 0.6357, 0.4959, 0.3196], ["O", 0.7709, 0.9717, 0.5545], ["O", 0.7508, 0.4383, 0.6167], ["O", 0.552, 0.5727, 0.767], ["Si", 0.1047, 0.1095, 0.6505], ["O", 0.9677, 0.1345, 0.5902], ["O", 0.9279, 0.902, 0.7451], ["O", 0.5868, 0.2553, 0.9607], ["O", 0.0787, 0.1214, 0.7981], ["Si", 0.6667, 0.935, 0.0111], ["Zr", 0.7615, 0.649, 0.9857], ["O", 0.8587, 0.2198, 0.8567], ["O", 0.1633, 0.9779, 0.6246], ["O", 0.165, 0.568, 0.9506], ["O", 0.9544, 0.4135, 0.4989], ["O", 0.2618, 0.5095, 0.6513], ["O", 0.3636, 0.7178, 0.8039], ["Zr", 0.4899, 0.2405, 0.1553], ["O", 0.5774, 0.6102, 0.0095], ["O", 0.2505, 0.332, 0.8704], ["Zr", 0.2262, 0.4162, 0.0344], ["O", 0.3363, 0.1395, 0.7852], ["Zr", 0.3086, 0.3349, 0.6928], ["O", 0.1237, 0.3139, 0.3397], ["O", 0.8535, 0.717, 0.3572], ["O", 0.7971, 0.7538, 0.1403], ["O", 0.7438, 0.2116, 0.6188], ["O", 0.4782, 0.0603, 0.2367], ["Zr", 0.9691, 0.709, 0.1943], ["Zr", 0.5854, 0.3133, 0.5558], ["Zr", 0.7498, 0.8149, 0.7149], ["Zr", 0.1919, 0.9057, 0.3768], ["O", 0.8591, 0.2034, 0.3573], ["Si", 0.2937, 0.6177, 0.5517], ["O", 0.9931, 0.9147, 0.2372], ["O", 0.3568, 0.2787, 0.2647], ["O", 0.3817, 0.1427, 0.0327], ["O", 0.6051, 0.8806, 0.1387], ["O", 0.1068, 0.7414, 0.8055], ["Zr", 0.9288, 0.0258, 0.4266], ["O", 0.0471, 0.5392, 0.2679], ["Zr", 0.6999, 0.8152, 0.3021], ["O", 0.2673, 0.5523, 0.4182]]}, "structure_after_r2scan": {"lattice_angstrom": [[11.094, -0.125, 0.142], [-0.125, 10.661, 0.049], [0.142, 0.049, 10.767]], "sites_fractional": [["O", 0.909, 0.3218, 0.1255], ["O", 0.7927, 0.4946, 0.2938], ["O", 0.5572, 0.0947, 0.6479], ["O", 0.9962, 0.4214, 0.7708], ["Zr", 0.5691, 0.4454, 0.889], ["Zr", 0.8173, 0.5764, 0.509], ["O", 0.7403, 0.4466, 0.9565], ["Zr", 0.2097, 0.1332, 0.9345], ["O", 0.5012, 0.3203, 0.7453], ["O", 0.7225, 0.8265, 0.9275], ["Si", 0.0823, 0.9405, 0.1205], ["O", 0.538, 0.984, 0.9559], ["Zr", 0.4621, 0.5974, 0.143], ["O", 0.7733, 0.0448, 0.0145], ["O", 0.5935, 0.6423, 0.2789], ["Si", 0.1899, 0.5972, 0.3], ["Zr", 0.9062, 0.039, 0.8661], ["Zr", 0.057, 0.8007, 0.6405], ["O", 0.3761, 0.749, 0.067], ["Zr", 0.3888, 0.942, 0.0993], ["O", 0.2699, 0.9374, 0.949], ["Zr", 0.7835, 0.2688, 0.0152], ["O", 0.0149, 0.8715, 0.4671], ["Si", 0.7243, 0.1542, 0.3107], ["O", 0.7322, 0.0151, 0.7744], ["O", 0.0386, 0.0289, 0.0067], ["O", 0.0841, 0.7964, 0.0676], ["O", 0.933, 0.5962, 0.0495], ["O", 0.5622, 0.4251, 0.212], ["O", 0.3441, 0.0457, 0.4335], ["O", 0.2786, 0.5467, 0.1883], ["O", 0.1858, 0.2316, 0.5935], ["O", 0.3697, 0.8636, 0.2926], ["Si", 0.4796, 0.7021, 0.7125], ["O", 0.1152, 0.0813, 0.3863], ["O", 0.4267, 0.4326, 0.0269], ["O", 0.2158, 0.7501, 0.5478], ["O", 0.9523, 0.6546, 0.6033], ["O", 0.6176, 0.1979, 0.4036], ["O", 0.1496, 0.2479, 0.0672], ["Zr", 0.9557, 0.3691, 0.3012], ["Zr", 0.2403, 0.7468, 0.9311], ["Si", 0.7001, 0.0588, 0.6342], ["Si", 0.451, 0.9765, 0.3547], ["O", 0.5689, 0.8217, 0.7278], ["O", 0.2113, 0.9831, 0.1781], ["O", 0.6244, 0.4657, 0.4533], ["Zr", 0.8891, 0.322, 0.6586], ["O", 0.1526, 0.7435, 0.2994], ["Zr", 0.2582, 0.2294, 0.3973], ["Zr", 0.4979, 0.1268, 0.8301], ["O", 0.5644, 0.9113, 0.411], ["O", 0.6822, 0.2072, 0.1769], ["O", 0.8393, 0.6573, 0.8293], ["O", 0.7077, 0.6888, 0.5905], ["O", 0.433, 0.6723, 0.5714], ["O", 0.7657, 0.0066, 0.3074], ["O", 0.4041, 0.305, 0.5197], ["Zr", 0.0045, 0.5721, 0.8674], ["Si", 0.647, 0.4988, 0.3085], ["O", 0.7712, 0.9551, 0.5519], ["O", 0.7411, 0.4243, 0.6552], ["O", 0.5371, 0.5732, 0.7644], ["Si", 0.1048, 0.1088, 0.6405], ["O", 0.9704, 0.1325, 0.585], ["O", 0.9302, 0.8957, 0.7476], ["O", 0.5904, 0.2532, 0.958], ["O", 0.0804, 0.1174, 0.7909], ["Si", 0.6647, 0.936, 0.0135], ["Zr", 0.7647, 0.6501, 0.0011], ["O", 0.8607, 0.219, 0.8478], ["O", 0.162, 0.9754, 0.6097], ["O", 0.1661, 0.5578, 0.967], ["O", 0.9239, 0.4113, 0.4928], ["O", 0.2654, 0.5099, 0.6528], ["O", 0.3588, 0.7237, 0.7986], ["Zr", 0.492, 0.2449, 0.1444], ["O", 0.5821, 0.6105, 0.0073], ["O", 0.2572, 0.3303, 0.8729], ["Zr", 0.2383, 0.4038, 0.046], ["O", 0.3339, 0.1348, 0.7756], ["Zr", 0.314, 0.3328, 0.6902], ["O", 0.1213, 0.3252, 0.341], ["O", 0.838, 0.7254, 0.371], ["O", 0.8003, 0.7637, 0.1483], ["O", 0.7487, 0.1999, 0.6012], ["O", 0.4756, 0.0675, 0.2302], ["Zr", 0.9636, 0.7131, 0.2095], ["Zr", 0.5929, 0.3079, 0.5604], ["Zr", 0.7509, 0.8057, 0.7224], ["Zr", 0.1973, 0.9116, 0.3965], ["O", 0.8583, 0.2052, 0.3523], ["Si", 0.2952, 0.6226, 0.5532], ["O", 0.9857, 0.9225, 0.2363], ["O", 0.3446, 0.2865, 0.2394], ["O", 0.3823, 0.1438, 0.0203], ["O", 0.6037, 0.8796, 0.1437], ["O", 0.104, 0.7235, 0.8064], ["Zr", 0.931, 0.0229, 0.4177], ["O", 0.0505, 0.5461, 0.2735], ["Zr", 0.6923, 0.8223, 0.3075], ["O", 0.2679, 0.5588, 0.4185]]}, "run_times": ["r²SCAN and HSE06 on the channel's crystal in our DFT code (8 atoms): 40 s on 16 vCPUs (AMD EPYC).", "melt, quench and vibrations of the glass with PET-MAD, 6 runs (102 atoms): 1,764 to 1,959 s each on 4 vCPUs (AMD EPYC).", "r²SCAN relaxation of the glass in our DFT code, 6 runs (102 atoms): 129 to 312 s each on 16 vCPUs (AMD EPYC, Intel Xeon).", "levels of the glass in our DFT code, once with HSE06 and twice with dielectric-dependent PBE0, 6 runs (102 atoms): 191 to 314 s each on 16 vCPUs (AMD EPYC, Intel Xeon).", "melt and quench of the insulator on the channel with PET-MAD, 10 runs (224 atoms): 493 to 1,827 s each on 16 vCPUs (AMD EPYC, Intel Xeon).", "r²SCAN relaxation of the stack in our DFT code, 10 runs (224 atoms): 147 to 304 s each on 16 vCPUs (AMD EPYC, Intel Xeon)."]}